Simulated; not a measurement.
{"formula": "CrMnNi14", "space_group": "P4/mmm", "property": "Bader charges", "method": {"name": "r²SCAN, with Bader's analysis of the density", "program": "our DFT code", "known_error": "In our tests on over 100 crystals, our DFT code's and VASP's mean charges of an element differed by 0.01 e in the median, and by about 0.3 e at most, in perchlorates, where our DFT code's match a calculation with all the electrons."}, "notes": ["Sites are numbered by element in the order of the structure's list, and are given only where an element's atoms differ by 0.05 e or more.", "A Bader charge is not an oxidation state: in a salt it's usually smaller, and in an alloy it also counts how the atoms share the space.", "Our own script averages the atoms' charges, and gives any maximum of the density on a bond between two like atoms of a non-metal or metalloid to those atoms.", "Electrons between the atoms, as in an electride, count as an atom's unless the density has a maximum there.", "The remaining notes are on the crystal's structure and ground state.", "r²SCAN puts the magnetic metals Cr, Fe and Co too low in energy beside many of their compounds, so one that has been made can seem unstable, most of all where that element is among its competing phases.", "r²SCAN can give a metal moments that are too large, or that the real one lacks, and can choose the wrong order."], "caution": "The crystal's structure or ground state is in some doubt; see the notes after the results.", "values": {"mean_charges_e": {"Cr": 0.81, "Mn": 0.7, "Ni": -0.11}, "charges_of_unlike_sites_e": {"Ni1": 0.04, "Ni2": 0.0, "Ni3": -0.03, "Ni4": -0.24, "Ni5": -0.13}, "mean_basin_volumes_Å3": {"Cr": 9.8, "Mn": 9.9, "Ni": 11.0}}, "structure": {"cell": {"a": 4.966, "c": 7.047}, "sites": [["Cr", "1a", 0, 0, 0], ["Mn", "1c", 0.5, 0.5, 0], ["Ni", "1b", 0, 0, 0.5], ["Ni", "1d", 0.5, 0.5, 0.5], ["Ni", "2e", 0, 0.5, 0.5], ["Ni", "2f", 0, 0.5, 0], ["Ni", "8r", 0.2496, 0.2496, 0.2563]], "relaxed_in": "r²SCAN", "starting_structure": "a calculated one from the Alexandria database"}, "ground_state": {"method": "r²SCAN", "program": "our DFT code", "energy_above_hull_meV_per_atom": 29, "magnetic_order": "ferromagnetic", "kind_of_order_is_decided_in_this_method": false}, "notes_on_the_results": {"notes": ["The remaining notes are on the crystal's structure and ground state.", "The magnetic order is undecided, since the lowest states are too close to rank with confidence."]}, "run_times": {"this_property": ["Our DFT code, r²SCAN single point with Bader charges (16 atoms, 1,210 k-points, spin-polarised): 3.2 min on 16 vCPUs (Intel Xeon)."]}}